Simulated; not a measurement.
{"formula": "Zr3SiO8", "space_group": "I-42m", "property": "point defect", "of": {"defect": "O vacancy", "site": ["O", "8i", 0.201, 0.201, 0.4161]}, "method": {"name": "DD-RSH-CAM supercell at one k-point, with the atoms held where r²SCAN left them after a search in PBEsol, and corrected for its size", "program": "VASP 6.6.1, with our DFT code for the band gap and the permittivities, and pydefect 0.10.1 for the correction", "known_error": "Seven anion vacancies' levels were 0.2 eV from measured ones on average."}, "notes": ["The remaining notes are on the crystal's structure and ground state.", "The gap in r²SCAN is typically 20 to 30% too narrow, by our tests."], "caution": "Some of these results are doubtful; see the notes after them.", "structure": {"cell": {"a": 4.966, "c": 10.455}, "sites": [["Zr", "2a", 0, 0, 0], ["Zr", "4d", 0, 0.5, 0.25], ["Si", "2b", 0, 0, 0.5], ["O", "8i", 0.1893, 0.1893, 0.1613], ["O", "8i", 0.201, 0.201, 0.4161]], "relaxed_in": "r²SCAN", "starting_structure": "a calculated one from the Open Quantum Materials Database"}, "values": {"host_band_gap_eV": 6.75, "stable_charges": [2, 0, -1, -2], "transition_levels": [{"charges": "+2/0", "above_valence_band_eV": 4.85, "below_conduction_band_eV": 1.89}, {"charges": "0/-1", "above_valence_band_eV": 5.84, "below_conduction_band_eV": 0.91}, {"charges": "-1/-2", "above_valence_band_eV": 6.5, "below_conduction_band_eV": 0.24}]}, "ground_state": {"method": "r²SCAN", "program": "our DFT code", "energy_above_hull_meV_per_atom": 47, "magnetic_order": "none"}, "notes_on_the_results": {"notes": ["Charges from +2 to −2 were calculated, in a supercell of 96 atoms whose images lie 9.9 Å apart. There, at one mean-value k-point, away from Γ, VASP relaxed ten defect structures with PBEsol, and then, with r²SCAN, the best at each charge that the defect held. A relaxation stops, often at its first step in the second functional, once it is predicted to gain under 4 meV more in the first or 8 meV in the second, and that gain is counted. One that runs out of steps may have up to 50 meV left. The size correction (after Kumagai and Oba) uses a static permittivity of 16 to 24 by axis. Of two sites it is on the one that is lowest at a charge of +2, by 0.73 eV in PBEsol. Its other charges were started only there, and on another site its levels may differ.", "VASP then ran DD-RSH-CAM on five of the defect's structures and on the perfect cell, with the atoms held. Those are the states that were stable in r²SCAN or might become so, and the hybrid hasn't tested any other charge. The valence-band top is the perfect cell's highest level, moved by r²SCAN's step from its k-point to the true top, and the gap of 6.7 eV is DD-RSH-CAM's by our DFT code. DD-RSH-CAM's share of exact exchange falls from 100% at short range to 22% at long range, which is the inverse of the crystal's electronic permittivity, and is half way between at 0.3 Å. Where a band edge is made of d levels whose shell isn't full, DD-RSH-CAM's gap can be far too wide: by 1 to 3 eV in the monoxides from MnO to NiO (Liu et al., 2020, J. Phys.: Condens. Matter 32, 015502). In our tests it is 0.7 eV too wide in TiO₂, whose shell is empty, and in LiCoO₂, whose cobalt has no moment, it is 6.5 eV where HSE06 gives 4.2.", "As the Fermi level rises through the gap, the defect's charge goes from +2 to 0, then −1, then −2. (+2/0) lies 4.85 eV above the valence-band top and 1.89 eV below the conduction-band bottom. It takes more than one electron at once (negative U), and there the charge +1 lies 0.31 eV higher. (0/−1) lies 5.84 eV above the valence-band top and 0.91 eV below the conduction-band bottom. (−1/−2) lies 6.50 eV above the valence-band top and 0.24 eV below the conduction-band bottom.", "Counting from the valence-band top, the study from r²SCAN's energies, in HSE06's gap of 5.7 eV, has (+2/0) at 3.98 eV; (0/−1) at 5.07 eV; (−1/−2) at 5.46 eV. That puts (+2/0) 1.68 eV, (0/−1) 0.59 eV and (−1/−2) 0.19 eV below HSE06's conduction-band bottom.", "At a charge of +2, its nearest Si (at first 1.66 Å away) moves about 0.85 Å outwards. At a charge of 0, its nearest Si (at first 1.66 Å away) moves about 0.2 Å inwards. At a charge of −1, with one unpaired electron and 71% of the atoms' spin on one Zr, its nearest Si (at first 1.66 Å away) moves about 0.15 Å inwards. At a charge of −2, its nearest Si (at first 1.66 Å away) moves about 0.15 Å inwards.", "At a charge of 0, DD-RSH-CAM leaves a force of 0.7 eV/Å, net of any in the perfect cell, on an atom, so that state might gain up to some tenths of an eV by relaxing.", "That near the conduction-band bottom, and at so high a charge, (−1/−2) may not lie in the gap at all, given the error of the correction for the cell's size.", "In the study in r²SCAN, the last electron at a charge of −1 and −2 is bound hardly more deeply, if at all, than one that traps itself in the perfect crystal, which gains 0.57 eV with its self-interaction avoided. So it may belong or pass to the host, and those charges may not be stable."]}, "run_times": {"this_property": ["Our DFT code, r²SCAN DFPT permittivity and Born charges with their ground state (12 atoms, 75 k-points, further k-points of its own for the field's response): 15 s on 4 vCPUs (AMD EPYC 9R45).", "Our DFT code, RPA@r²SCAN dielectric matrix at one q-point with its ground state (12 atoms, 9 k-points, 1,157 empty bands, 150 eV screening cutoff): 31 s on 16 vCPUs (AMD EPYC).", "Our DFT code, DD-RSH-CAM single point (12 atoms, 75 k-points): 21 s on 16 vCPUs (AMD EPYC).", "Our DFT code, DD-RSH-CAM's screened stand-in single point with band energies (12 atoms, 75 k-points, bands at 4 k-points): 60 s on 16 vCPUs (AMD EPYC).", "Our DFT code, r²SCAN single point (12 atoms, 75 k-points): 5 s on 4 vCPUs (Intel Xeon 6975P-C).", "Our DFT code, HSE06 single point with band energies (12 atoms, 75 k-points, bands at 4 k-points): 84 s on 16 vCPUs (AMD EPYC).", "Our DFT code, r²SCAN single point with band energies (12 atoms, 147 k-points, bands at 4 k-points): 6 s on 4 vCPUs (Intel Xeon 6975P-C).", "Our DFT code, r²SCAN DFPT Γ-point phonons, permittivity and Born charges with their ground state (12 atoms, 75 k-points, further k-points of its own for the field's response): 13 s on 16 vCPUs (AMD EPYC).", "pydefect, finite-size charge corrections, 17 runs: 2 to 3 s each on 4 vCPUs, summing to 44 s.", "Its runs, timed or not, include those on the perfect crystal, and the semilocal search for the defect's structures."]}}